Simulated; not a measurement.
{"formula": "Al2(HPO3)3", "space_group": "P6_3/m", "property": "surface energy and band edges", "of": {"face": "(1 1 -2 2)", "termination": "H, with 2 O (out of PO3) at 0.27 Å, Al2HPO2 (out of Al2HP2O2) at 0.60 Å, O at 1.01 Å, P (out of Al2HP2O2) at 1.39 Å, PO (out of PO3) at 1.58 Å, H at 1.75 Å and 2 O at 2.01 Å beneath it as cut"}, "method": {"name": "r²SCAN on a slab, with HSE06 for the band edges that are marked so", "program": "dft", "known_error": "In our tests on ten faces, ionisation energies were on average 0.4 eV off in HSE06 and 0.8 in r²SCAN, and up to 1.1 and 1.7 too low (MgO), and seven faces' affinities 0.3 and 0.4 eV off on average, and up to 0.9 and 1.2; the surface energy is untested."}, "notes": ["The band edges are the crystal's own, and leave out the face's states in the gap.", "The cut isn't flat, but goes round some atoms.", "The cut breaks 8.3 Al–O (1.97 Å) bonds per nm², for the two new faces together.", "The slab is bare and stoichiometric. A learned potential (PET-OMat) chose its cut and starting positions, from which r²SCAN relaxed it, with its middle held. A reconstruction may have been missed.", "The remaining notes are on the crystal's structure and ground state.", "The gap in r²SCAN is typically 20 to 30% too narrow, by our tests."], "caution": "Some of these results are doubtful; see the notes after them.", "structure": {"cell": {"a": 7.878, "c": 7.105}, "sites": [["Al", "4f", "1/3", "2/3", 0.0555], ["H", "6h", 0.0152, 0.1764, 0.25], ["P", "6h", 0.3612, 0.0495, 0.25], ["O", "6h", 0.1367, 0.5175, 0.25], ["O", "12i", 0.1654, 0.7217, 0.571]], "relaxed_in": "r²SCAN", "starting_structure": "a measured one from the Crystallography Open Database", "slab": {"atoms": 204, "thickness_A": 15.8, "surface_cell": {"a": 10.61, "b": 13.65, "gamma": 90.0}}}, "values": {"surface_energy_J_per_m2": 0.37, "ionisation_energy_eV": 7.56, "electron_affinity_eV": 0.3, "ionisation_energy_hse06_eV": 8.4, "electron_affinity_hse06_eV": 0.07, "gap_at_face_eV": 6.3, "filled_surface_states_above_valence_top_eV": 0.55, "empty_surface_states_below_conduction_bottom_eV": 0.41, "tensile_surface_stress_averaged_over_directions_N_per_m": 0.4, "outer_atoms_move_out_from_slab_middle_A": {"H": 0.16}}, "ground_state": {"method": "r²SCAN", "program": "dft", "energy_above_hull_meV_per_atom": 0, "magnetic_order": "none"}, "notes_on_the_results": {"notes": ["The lowest of the face's empty states lies only 0.71 eV under the vacuum level, and so may reach well outside the face.", "The gap is wider than any in our tests, so the band edges may be off by more than in those."]}, "run_times": {"this_property": ["The learned potential PET-OMat, first guess at the structure, which DFT may not use (34 atoms): 14 s on 4 vCPUs (Intel Xeon).", "The learned potential PET-OMat, screening and relaxations of candidate slabs, 5 runs: from 15 s (at most 128 atoms) to 12 min (at most 200 atoms, 7 faces) on 16 vCPUs, summing to 27 min.", "r²SCAN relaxation in a fixed cell, 6 runs (cell with vacuum): from 17 s (102 atoms, 6 k-points, 5 steps) to 64 s (204 atoms, 4 k-points, 7 steps) on 16 vCPUs, summing to 3.9 min.", "r²SCAN single point, 9 runs (cell with vacuum): from 6 s (68 atoms, 4 k-points) to 56 s (170 atoms, 6 k-points) on 16 vCPUs, summing to 3.7 min.", "r²SCAN single point, 3 runs (34 atoms): from 17 s (30 k-points) to 29 s (40 k-points) on 4 vCPUs (Intel Xeon), summing to 66 s.", "r²SCAN single point with band energies, 3 runs (cell with vacuum): from 25 s (102 atoms, 9 k-points, bands at 16 k-points) to 3.8 min (204 atoms, 4 k-points, bands at 14 k-points) on 16 vCPUs, summing to 5.4 min.", "r²SCAN single point with band energies (34 atoms, 3×3×3 k-mesh, bands at 1 k-point): 15 s on 4 vCPUs (Intel Xeon).", "HSE06 single point with band energies (34 atoms, 3×3×3 k-mesh, bands at 2 k-points): 26 s on 16 vCPUs (Intel Xeon).", "HSE06 single point, 3 runs (cell with vacuum): from 38 s (68 atoms, 4 k-points) to 1.8 min (136 atoms, 2 k-points) on 16 vCPUs, summing to 4.0 min.", "Together these used 12 vCPU-hours.", "These runs were for 3 cuts of its faces together."]}}